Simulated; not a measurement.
{"formula": "LaFe4Sb12", "space_group": "Im-3", "property": "Bader charges", "method": {"name": "r²SCAN, with Bader's analysis of the density", "program": "our DFT code", "known_error": "In our tests on over 100 crystals, our DFT code's and VASP's mean charges of an element differed by 0.01 e in the median, and by about 0.3 e at most, in perchlorates, where our DFT code's match a calculation with all the electrons."}, "notes": ["A Bader charge is not an oxidation state: in a salt it's usually smaller, and in an alloy it also counts how the atoms share the space.", "Our own script averages the atoms' charges, and gives any maximum of the density on a bond between two like atoms of a non-metal or metalloid to those atoms.", "Electrons between the atoms, as in an electride, count as an atom's unless the density has a maximum there.", "The values leave out spin–orbit coupling.", "The remaining notes are on the crystal's structure and ground state.", "r²SCAN puts the magnetic metals Cr, Fe and Co too low in energy beside many of their compounds, so one that has been made can seem unstable, most of all where that element is among its competing phases.", "r²SCAN can give a metal moments that are too large, or that the real one lacks, and can choose the wrong order."], "structure": {"cell": {"a": 9.173}, "sites": [["La", "2a", 0, 0, 0], ["Fe", "8c", 0.25, 0.25, 0.25], ["Sb", "24g", 0, 0.1614, 0.3364]], "relaxed_in": "r²SCAN", "starting_structure": "a calculated one from the Materials Project"}, "values": {"mean_charges_e": {"La": 1.49, "Fe": -0.05, "Sb": -0.11}, "mean_basin_volumes_Å3": {"La": 22.6, "Fe": 13.4, "Sb": 25.8}}, "ground_state": {"method": "r²SCAN", "program": "our DFT code", "energy_above_hull_meV_per_atom": 46, "magnetic_order": "antiferromagnetic"}, "run_times": {"this_property": ["Our DFT code, r²SCAN single point with Bader charges (34 atoms, 128 k-points, spin-polarised): 65 s on 16 vCPUs (AMD EPYC)."]}}